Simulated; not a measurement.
{"formula": "KCrSe2", "space_group": "R-3m", "property": "magnetic ground state among collinear orders", "method": {"name": "r²SCAN", "program": "dft", "known_error": "On insulators without a U in our tests, it told rightly whether a magnet has a net moment or is an antiferromagnet in 124 of 135, missed measured ordered moments by 0.4 μB on average, and gave an order to 9 of 22 that really have none. Its competing phases and elements may have used any of our builds. Put on one zero, their energies agreed within 0.13 meV per atom in nine of ten, but about one magnetic run in fifty ended in another state."}, "notes": ["The moments are spins alone, and a site's is that within a sphere whose radius is about 0.4 of its atom's shortest bond."], "caution": "Some of these results are doubtful; see the notes after them.", "values": {"magnetic_order": "ferromagnetic", "kind_of_order_is_decided_in_this_method": false, "net_moment_μB_per_formula_unit": 3.0, "magnetisation_T": 0.37, "site_moments_μB": {"Cr": 3.01, "Se": -0.11}, "list_of_orders": [{"order": "parallel spins", "energy_meV_per_magnetic_atom": 0}, {"order": "spins opposed in none of the Cr–Cr pairs at 3.84 Å, none at 6.64 Å and all at 7.71 Å", "energy_meV_per_magnetic_atom": 0.1}, {"order": "spins opposed in 1/3 of the Cr–Cr pairs at 3.84 Å, 2/3 at 6.64 Å and 1/6 at 7.71 Å", "energy_meV_per_magnetic_atom": 23}, {"order": "spins opposed in 2/3 of the Cr–Cr pairs at 3.84 Å, 1/3 at 6.64 Å and 1/3 at 7.71 Å", "energy_meV_per_magnetic_atom": 50}]}, "measured": ["Measured: saturation moment per atom 0.6825 μB (in a saturating field, 2 K, vibrating-sample magnetometry)."], "structure": {"cell": {"a": 3.835, "c": 22.163}, "sites": [["K", "3a", 0, 0, 0], ["Cr", "3b", 0, 0, 0.5], ["Se", "6c", 0, 0, 0.2269]], "relaxed_in": "r²SCAN", "starting_structure": "a calculated one from the Alexandria database"}, "ground_state": {"method": "r²SCAN", "program": "dft", "energy_above_hull_meV_per_atom": 0}, "notes_on_the_results": {"notes": ["By their coarse meshes of k-points, the list's energies can be several meV off.", "The magnetic order is undecided, since the lowest states are too close to rank with confidence. One of them has opposed spins and no net moment, and the values are for another.", "This is the lowest state found from six collinear starts. The list's distances and energies, per Cr, are from rougher runs with fewer k-points, on the structure relaxed from parallel spins. With the full k-points, and relaxed only where that promised a gain, the best other state lies 0.1 meV per Cr higher. The gap depends on the order: in r²SCAN and on the same k-points, another state, with opposed spins and no net moment, has a gap that is 0.13 eV wider. The list leaves out further states, from +57 up.", "Without a U, the gap in r²SCAN of a compound with moments on an open d shell can be several times too narrow."]}}